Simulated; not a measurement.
{"formula": "LiSnVCl6", "space_group": "P-31c", "property": "effective masses", "method": {"name": "r²SCAN+U without spin–orbit coupling or phonons, as the bare bands' conductivity masses, averaged over each edge's carriers at 300 K", "program": "The DFT code and BoltzTraP2 26.3.1"}, "notes": ["A carrier's mass is the harmonic mean over directions.", "The distance to the next band is the least at one k-point, among the states within 0.1 eV of the edge.", "The moments are held in their order, which a real crystal may have lost at 300 K. Another order, even of nearly the same energy, can halve or double a heavy mass.", "Values are capped at 50 mₑ. A heavier mass is only rough, and the interpolation's noise can make it far too light.", "These masses can depend strongly on the U, and with the same U two codes differed by a quarter in one of our tests. Real carriers in such a crystal may hop as small polarons, which are left out.", "The remaining notes are on the crystal's structure and ground state.", "In our tests on five chlorides and bromides, the gap in r²SCAN with a U was up to 1.5 eV too narrow.", "r²SCAN+U can choose the wrong magnetic order, or give one to a crystal that really has none."], "caution": "Some of these results are doubtful; see the notes after them.", "structure": {"cell": {"a": 6.425, "c": 12.072}, "sites": [["Li", "2c", "1/3", "2/3", 0.25], ["Sn", "2b", 0, 0, 0], ["V", "2d", "2/3", "1/3", 0.25], ["Cl", "12i", 0.0172, 0.3696, 0.6368]], "relaxed_in": "r²SCAN+U (U = 1 eV on V)", "starting_structure": "a calculated one from the Alexandria database"}, "values": {"electron_mass_mₑ": 32, "electron_masses_by_direction_mₑ": {"in the ab plane": 22, "along c": "over 50"}, "electron_density_of_states_mass_mₑ": 10, "effective_density_of_conduction_states_at_300_K_per_cm3": 8.1e+20, "conduction_bottom_at": "Γ", "distance_to_the_next_conduction_band_of_its_spin_eV": 1.08, "hole_mass_mₑ": 1.0, "hole_masses_by_direction_mₑ": {"in the ab plane": 1.3, "along c": 0.74}, "hole_density_of_states_mass_mₑ": 1.4, "effective_density_of_valence_states_at_300_K_per_cm3": 4.1e+19, "valence_top_at": "Γ", "distance_to_the_next_valence_band_of_its_spin_eV": 0.33}, "ground_state": {"method": "r²SCAN+U", "program": "dft", "energy_above_hull_meV_per_atom": 44, "magnetic_order": "antiferromagnetic"}, "notes_on_the_results": {"notes": ["Electrons, whose edge lies at Γ: 21.7 mₑ in the ab plane and 570 along c, with a harmonic mean of 31.9. Their density-of-states mass, with all bands and valleys, is 10.2 mₑ. At the edge's own wavevector, the next band of its spin lies 1.23 eV higher. Among the states within 0.1 eV of the edge, that vertical distance falls to about 1.08 eV.", "The gap of these bands, 1.12 eV, is well under HSE06's, 2.14, but HSE06 can overstate the gaps of such compounds, so either may be the nearer."], "on_the_method": {"known_error": "We have no test on magnets or on bands as narrow as its electrons', whose masses depend strongly on the functional and the U, and whose real carriers often hop as small polarons."}}, "run_times": {"this_property": ["r²SCAN+U single point with band energies, 5 runs (18 atoms, 108 k-points, spin-polarised): from 26 s (bands at 24 k-points) to 4.3 min (bands at 320 k-points) on 16 vCPUs (Intel Xeon), summing to 9.8 min.", "BoltzTraP2, band interpolation and Boltzmann transport (18 atoms, 6 bands, 251 irreducible k-points): 4 s on 4 vCPUs (AMD EPYC).", "Together these used 2.6 vCPU-hours."]}}